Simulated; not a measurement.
{"material": "amorphous MgO on InGaSb₂", "family": "amorphous insulators on silicon, germanium and other cubic channels", "design": {"channel": "InGaSb2", "host": "Mg", "guest": null, "share": 0.5, "nitrogen": 0}, "what": "one periodic stack of amorphous MgO and InGaSb₂(001), with two interfaces", "formula": "Ga24In24Mg107O119Sb40", "method": "A stack is periodic, with two abrupt interfaces on InGaSb₂(001), and has no native oxide, interlayer, hydrogen or fixed charge. Both of the channel's faces end in Ga and In. The insulator has just enough extra anions to take the electrons of the faces' cut bonds. The channel is an unstrained, ordered cell of eight atoms, and not a random alloy. The insulator was melted and quenched between the faces by the learned potential PET-MAD, with every mass set to 25 u, under restraints that keep the channel whole, its back bonds free of anions, the anions apart and the film unpolarised. Then r²SCAN relaxed it for up to about eight steps at one k-point, with the channel's inner planes held, and lined up the two sides by the potentials at their atoms. The insulator's edges are medians over 6 cells of the glass alone, which PET-MAD quenched and r²SCAN relaxed. They are from PBE0 with 1/ε∞ of exact exchange, in one snapshot of PET-MAD's zero-point and 300 K vibrations. The channel's edges are HSE06's at r²SCAN's lattice, with the valence edge raised as spin–orbit coupling raises r²SCAN's. The code is our DFT code, but for the channel's lattice and spin–orbit shift and the glass's ε∞, which are VASP's.", "check_against_measurements": {"summary": "This method failed its check, against internal photoemission from one group on 12 channels and photoemission from seven groups on silicon. Between channels, a change in the insulator's conduction edge over the channel's valence edge was 0.68 eV off (root mean square), where 0.5 was allowed and predicting no change gives 0.70. A change of insulator was 0.69 eV off for electrons, against 0.64, and 0.87 for holes, against 0.92. Without silica, both were about twice as far off as predicting no change. Against internal photoemission, the conduction edges of insulators other than silica lay 0.5 eV too low on silicon, on average, and 0.5 eV too high on germanium. Barriers for holes were 0.7 eV too high on average, and Al₂O₃'s and HfO₂'s on silicon 0.9 to 2.3 eV too high. Nine of the alloy channels weren't compared, SiGe among them. The channel's gap, which the barrier for electrons subtracts, is unchecked, as are the density, the permittivity and the bonds.", "properties": {}}, "caveats": ["The potential feels no long-range field, and it sets where the ions near the interface end up, and so the interface's dipole. Melting eight pairs again in r²SCAN moved their mean barriers by up to 0.7 eV, and the standard errors leave that out.", "A stack has a gap if r²SCAN gives it over 0.3 eV at its one k-point. The others are averaged in, and the mean is unsound if they are the majority.", "By our own rule, a cell is partly crystallised if its cations' strongest Bragg peak is over half a perfect crystal's. Glassy ones have 0.15 to 0.4 of it, and some lie between.", "The hybrid's gaps of these glasses can miss those of real films by about 2 eV either way. Silica's is 9.9 eV against a measured 8.9 (Afanas'ev and Stesmans, 2000)."], "caution": "Some of these results are doubtful; see the notes after them.", "this_stack": {"electron_barrier_ev": 2.387, "hole_barrier_ev": 3.153, "r2scan_gap_at_one_k_point_ev": 1.101}, "mean_of_all_stacks": {"electron_barrier_ev": 2.427, "hole_barrier_ev": 3.113, "percent_with_a_gap": 90.0}, "partly_crystallised": false, "strongest_bragg_peak_of_the_cations": 0.155, "mean_atom_of_the_channel_faces": {"bonds_to_insulator_anions": 2.062, "bonds_to_insulator_cations": 0.438, "bonds_along_the_face": 0.0, "share_with_under_four_bonds": 0.0}, "largest_force_left_ev_angstrom": 0.054, "quench_ps": 14.1, "structure_from_learned_potential": {"lattice_angstrom": [[12.697, 0.0, 0.0], [0.0, 12.697, 0.0], [0.0, 0.0, 35.483]], "sites_fractional": [["Ga", 0.0607, 0.0193, 0.4548], ["In", 0.2708, 0.231, 0.4427], ["Ga", 0.0336, 0.5068, 0.458], ["In", 0.2339, 0.719, 0.4482], ["Ga", 0.529, 0.0231, 0.4424], ["In", 0.7263, 0.2324, 0.4507], ["Ga", 0.5344, 0.5485, 0.4451], ["In", 0.7464, 0.7376, 0.4417], ["Sb", 0.1247, 0.3705, 0.4078], ["Sb", 0.4012, 0.1225, 0.3947], ["Sb", 0.1215, 0.871, 0.4051], ["Sb", 0.3881, 0.6308, 0.4006], ["Sb", 0.6141, 0.3776, 0.4052], ["Sb", 0.899, 0.1269, 0.411], ["Sb", 0.6171, 0.8714, 0.4004], ["Sb", 0.9022, 0.6159, 0.4072], ["Ga", 0.0032, 0.2528, 0.3604], ["In", 0.2514, 0.9976, 0.3575], ["Ga", 0.9984, 0.7479, 0.3589], ["In", 0.25, 0.4966, 0.3591], ["Ga", 0.5082, 0.2605, 0.3555], ["In", 0.7588, 0.006, 0.3607], ["Ga", 0.5009, 0.7536, 0.3556], ["In", 0.7544, 0.4996, 0.3606], ["Sb", 0.1164, 0.125, 0.3131], ["Sb", 0.3836, 0.375, 0.3131], ["Sb", 0.1164, 0.625, 0.3131], ["Sb", 0.3836, 0.875, 0.3131], ["Sb", 0.6164, 0.125, 0.3131], ["Sb", 0.8836, 0.375, 0.3131], ["Sb", 0.6164, 0.625, 0.3131], ["Sb", 0.8836, 0.875, 0.3131], ["Ga", 0.0, 0.0, 0.2684], ["In", 0.25, 0.25, 0.2684], ["Ga", 0.0, 0.5, 0.2684], ["In", 0.25, 0.75, 0.2684], ["Ga", 0.5, 0.0, 0.2684], ["In", 0.75, 0.25, 0.2684], ["Ga", 0.5, 0.5, 0.2684], ["In", 0.75, 0.75, 0.2684], ["Sb", 0.1164, 0.375, 0.2237], ["Sb", 0.3836, 0.125, 0.2237], ["Sb", 0.1164, 0.875, 0.2237], ["Sb", 0.3836, 0.625, 0.2237], ["Sb", 0.6164, 0.375, 0.2237], ["Sb", 0.8836, 0.125, 0.2237], ["Sb", 0.6164, 0.875, 0.2237], ["Sb", 0.8836, 0.625, 0.2237], ["Ga", 0.0, 0.25, 0.1789], ["In", 0.25, 0.0, 0.1789], ["Ga", 0.0, 0.75, 0.1789], ["In", 0.25, 0.5, 0.1789], ["Ga", 0.5, 0.25, 0.1789], ["In", 0.75, 0.0, 0.1789], ["Ga", 0.5, 0.75, 0.1789], ["In", 0.75, 0.5, 0.1789], ["Sb", 0.1164, 0.125, 0.1342], ["Sb", 0.3836, 0.375, 0.1342], ["Sb", 0.1164, 0.625, 0.1342], ["Sb", 0.3836, 0.875, 0.1342], ["Sb", 0.6164, 0.125, 0.1342], ["Sb", 0.8836, 0.375, 0.1342], ["Sb", 0.6164, 0.625, 0.1342], ["Sb", 0.8836, 0.875, 0.1342], ["Ga", 0.001, 0.9992, 0.0918], ["In", 0.245, 0.2541, 0.09], ["Ga", 0.9932, 0.5069, 0.0862], ["In", 0.2469, 0.7526, 0.0888], ["Ga", 0.5023, 0.9967, 0.091], ["In", 0.7563, 0.2478, 0.0885], ["Ga", 0.5076, 0.4928, 0.0911], ["In", 0.7511, 0.7463, 0.0855], ["Sb", 0.1158, 0.371, 0.0405], ["Sb", 0.3826, 0.1234, 0.0499], ["Sb", 0.1112, 0.8819, 0.0445], ["Sb", 0.3869, 0.6154, 0.0496], ["Sb", 0.6126, 0.3637, 0.0427], ["Sb", 0.9033, 0.1292, 0.0463], ["Sb", 0.6133, 0.8813, 0.0438], ["Sb", 0.8697, 0.6104, 0.0358], ["Ga", 0.0454, 0.2162, 0.9947], ["In", 0.2377, 0.0254, 0.0034], ["Ga", 0.9568, 0.7904, 0.0047], ["In", 0.295, 0.4537, 0.0064], ["Ga", 0.4854, 0.2382, 0.0001], ["In", 0.7639, 0.0059, 0.0051], ["Ga", 0.5189, 0.7216, 0.007], ["In", 0.6899, 0.4926, 0.9844], ["Mg", 0.6009, 0.6779, 0.9405], ["O", 0.9392, 0.6321, 0.6167], ["Mg", 0.7887, 0.6119, 0.5868], ["Mg", 0.5398, 0.52, 0.7806], ["O", 0.3136, 0.7977, 0.4935], ["Mg", 0.8424, 0.3144, 0.6904], ["Mg", 0.7788, 0.3041, 0.7648], ["Mg", 0.2177, 0.4849, 0.7963], ["O", 0.38, 0.1847, 0.7546], ["O", 0.1916, 0.9577, 0.8719], ["Mg", 0.0597, 0.9546, 0.5508], ["Mg", 0.558, 0.8539, 0.8746], ["Mg", 0.627, 0.3683, 0.9098], ["O", 0.791, 0.572, 0.6959], ["O", 0.8729, 0.7455, 0.7286], ["Mg", 0.9939, 0.9702, 0.6309], ["O", 0.6651, 0.9231, 0.5487], ["Mg", 0.4849, 0.1085, 0.7999], ["Mg", 0.4974, 0.1224, 0.7256], ["Mg", 0.8729, 0.9377, 0.9356], ["O", 0.5634, 0.1538, 0.5401], ["O", 0.628, 0.6377, 0.7531], ["O", 0.3989, 0.3417, 0.9796], ["O", 0.7557, 0.3832, 0.9421], ["Mg", 0.1933, 0.5555, 0.5246], ["O", 0.9927, 0.9427, 0.7341], ["O", 0.437, 0.0307, 0.6106], ["O", 0.7273, 0.3188, 0.498], ["Mg", 0.4267, 0.6859, 0.5173], ["Mg", 0.3809, 0.4967, 0.7258], ["O", 0.5132, 0.2464, 0.8226], ["O", 0.7672, 0.0644, 0.9482], ["O", 0.9507, 0.2322, 0.9581], ["Mg", 0.8278, 0.0007, 0.4855], ["O", 0.9103, 0.2842, 0.738], ["O", 0.2079, 0.14, 0.8213], ["O", 0.2871, 0.849, 0.5893], ["Mg", 0.5164, 0.7257, 0.7269], ["Mg", 0.1228, 0.7163, 0.926], ["Mg", 0.9045, 0.5362, 0.6561], ["O", 0.2299, 0.358, 0.8917], ["Mg", 0.0855, 0.3733, 0.5339], ["Mg", 0.1988, 0.8752, 0.6366], ["Mg", 0.9278, 0.8136, 0.5146], ["O", 0.3017, 0.6419, 0.5498], ["Mg", 0.5366, 0.3678, 0.6069], ["O", 0.6264, 0.8139, 0.7013], ["Mg", 0.42, 0.069, 0.9368], ["O", 0.6376, 0.2135, 0.8953], ["Mg", 0.3688, 0.5167, 0.5785], ["O", 0.2617, 0.7688, 0.9242], ["Mg", 0.5689, 0.7046, 0.5968], ["O", 0.2699, 0.1993, 0.6674], ["Mg", 0.1463, 0.1301, 0.6469], ["Mg", 0.7361, 0.5061, 0.7436], ["O", 0.8775, 0.5355, 0.773], ["O", 0.2114, 0.961, 0.7404], ["O", 0.6501, 0.6192, 0.4652], ["Mg", 0.9302, 0.1612, 0.5499], ["Mg", 0.7037, 0.2377, 0.5449], ["O", 0.3446, 0.5578, 0.775], ["Mg", 0.3427, 0.9104, 0.7192], ["O", 0.9748, 0.9858, 0.8356], ["Mg", 0.0887, 0.0527, 0.7205], ["O", 0.7876, 0.0934, 0.5282], ["Mg", 0.1859, 0.1343, 0.524], ["O", 0.0624, 0.7939, 0.5438], ["O", 0.4457, 0.019, 0.4858], ["O", 0.0383, 0.3079, 0.8159], ["Mg", 0.4114, 0.3119, 0.786], ["Mg", 0.6651, 0.9559, 0.8018], ["O", 0.1489, 0.1802, 0.7421], ["O", 0.6442, 0.6538, 0.9918], ["Mg", 0.0498, 0.2863, 0.7608], ["Mg", 0.9293, 0.856, 0.6949], ["O", 0.6648, 0.6096, 0.6248], ["Mg", 0.2471, 0.8142, 0.8701], ["O", 0.8051, 0.8858, 0.7959], ["O", 0.466, 0.7394, 0.9569], ["O", 0.1929, 0.6902, 0.7264], ["Mg", 0.0156, 0.8856, 0.8782], ["Mg", 0.3142, 0.7079, 0.6019], ["O", 0.1032, 0.5573, 0.8271], ["Mg", 0.319, 0.3435, 0.6507], ["Mg", 0.0077, 0.5714, 0.8728], ["Mg", 0.1497, 0.5149, 0.715], ["O", 0.3778, 0.0094, 0.8114], ["Mg", 0.6265, 0.074, 0.925], ["Mg", 0.8065, 0.2298, 0.9386], ["Mg", 0.8578, 0.0697, 0.6802], ["O", 0.6972, 0.0182, 0.8517], ["Mg", 0.5661, 0.3459, 0.7033], ["Mg", 0.9085, 0.2966, 0.8434], ["Mg", 0.1129, 0.8319, 0.7431], ["Mg", 0.2584, 0.0866, 0.7741], ["Mg", 0.4163, 0.862, 0.8087], ["O", 0.6651, 0.0445, 0.6138], ["O", 0.7136, 0.367, 0.7167], ["Mg", 0.8192, 0.4594, 0.8975], ["Mg", 0.9888, 0.1472, 0.9144], ["Mg", 0.6959, 0.9139, 0.6544], ["O", 0.3385, 0.5634, 0.8821], ["Mg", 0.4314, 0.1596, 0.5137], ["O", 0.3158, 0.1582, 0.5515], ["O", 0.0817, 0.5334, 0.5618], ["Mg", 0.2631, 0.2563, 0.7196], ["O", 0.2737, 0.4124, 0.6994], ["O", 0.7042, 0.0316, 0.6928], ["Mg", 0.8, 0.2947, 0.6131], ["O", 0.4547, 0.9995, 0.6952], ["O", 0.1612, 0.1483, 0.9703], ["O", 0.4543, 0.4043, 0.5594], ["O", 0.7486, 0.5157, 0.5465], ["Mg", 0.2354, 0.2285, 0.9194], ["Mg", 0.2938, 0.0124, 0.581], ["Mg", 0.603, 0.9533, 0.7211], ["O", 0.845, 0.7256, 0.5501], ["Mg", 0.9914, 0.6648, 0.5663], ["O", 0.86, 0.8523, 0.8895], ["O", 0.0155, 0.7395, 0.9621], ["Mg", 0.9581, 0.6041, 0.951], ["O", 0.6783, 0.4414, 0.7892], ["Mg", 0.5653, 0.9514, 0.5886], ["Mg", 0.2207, 0.8092, 0.5408], ["Mg", 0.3529, 0.4157, 0.8641], ["O", 0.5749, 0.7004, 0.5406], ["O", 0.7719, 0.2565, 0.817], ["O", 0.0274, 0.566, 0.6866], ["Mg", 0.3026, 0.9588, 0.4885], ["O", 0.3116, 0.5235, 0.9539], ["O", 0.1597, 0.012, 0.6131], ["O", 0.8568, 0.8806, 0.9861], ["O", 0.3844, 0.2732, 0.481], ["Mg", 0.1625, 0.0184, 0.9225], ["O", 0.0232, 0.783, 0.7873], ["Mg", 0.7308, 0.7088, 0.7133], ["Mg", 0.7437, 0.1599, 0.8591], ["O", 0.2713, 0.7479, 0.8172], ["O", 0.1081, 0.4391, 0.7587], ["Mg", 0.6332, 0.7063, 0.8093], ["Mg", 0.8282, 0.9423, 0.8476], ["O", 0.0875, 0.7504, 0.873], ["O", 0.0583, 0.8381, 0.6589], ["Mg", 0.4375, 0.4408, 0.9391], ["Mg", 0.0021, 0.4641, 0.801], ["O", 0.4261, 0.6249, 0.697], ["Mg", 0.445, 0.9073, 0.6488], ["Mg", 0.3027, 0.7004, 0.7657], ["O", 0.3193, 0.8386, 0.6692], ["Mg", 0.5903, 0.5651, 0.8757], ["O", 0.4232, 0.2607, 0.6168], ["O", 0.4844, 0.402, 0.7474], ["O", 0.5706, 0.8433, 0.8177], ["O", 0.0823, 0.5636, 0.9214], ["O", 0.8675, 0.6007, 0.9075], ["Mg", 0.7033, 0.4871, 0.6594], ["O", 0.8314, 0.4123, 0.6452], ["O", 0.2996, 0.9824, 0.9508], ["O", 0.8536, 0.9269, 0.6538], ["Mg", 0.1168, 0.7088, 0.8211], ["O", 0.6894, 0.4483, 0.8666], ["Mg", 0.0973, 0.0678, 0.8466], ["Mg", 0.3272, 0.3061, 0.5722], ["Mg", 0.2118, 0.4953, 0.9121], ["Mg", 0.6675, 0.1464, 0.6577], ["Mg", 0.7928, 0.7163, 0.881], ["Mg", 0.6434, 0.3391, 0.8279], ["O", 0.5758, 0.5201, 0.9336], ["O", 0.4386, 0.6256, 0.6094], ["Mg", 0.3935, 0.4072, 0.5073], ["Mg", 0.4113, 0.1389, 0.6541], ["O", 0.0201, 0.0822, 0.6709], ["O", 0.5255, 0.6013, 0.8276], ["Mg", 0.6267, 0.5617, 0.519], ["O", 0.207, 0.9739, 0.5325], ["O", 0.0104, 0.9917, 0.9212], ["Mg", 0.1561, 0.5225, 0.6089], ["Mg", 0.3865, 0.659, 0.8428], ["O", 0.9415, 0.017, 0.5791], ["O", 0.8698, 0.2084, 0.8867], ["O", 0.4692, 0.5405, 0.4928], ["O", 0.5531, 0.4374, 0.6579], ["Mg", 0.5345, 0.1612, 0.5931], ["O", 0.4771, 0.3726, 0.8921], ["Mg", 0.1754, 0.2799, 0.8425], ["O", 0.5359, 0.2052, 0.6827], ["O", 0.0694, 0.2191, 0.538], ["O", 0.3611, 0.1514, 0.8957], ["O", 0.2963, 0.3659, 0.8166], ["Mg", 0.3906, 0.8595, 0.9292], ["Mg", 0.2888, 0.6937, 0.6825], ["Mg", 0.7086, 0.787, 0.5308], ["O", 0.7773, 0.6715, 0.8268], ["Mg", 0.5113, 0.5822, 0.6536], ["O", 0.2019, 0.652, 0.6357], ["Mg", 0.487, 0.2266, 0.8779], ["O", 0.2452, 0.4097, 0.5276], ["O", 0.2694, 0.4234, 0.6081], ["O", 0.5664, 0.839, 0.624], ["Mg", 0.6352, 0.0421, 0.5161], ["O", 0.7951, 0.8437, 0.4854], ["Mg", 0.0546, 0.688, 0.6516], ["O", 0.4088, 0.8033, 0.8704], ["O", 0.4096, 0.8076, 0.7538], ["O", 0.9782, 0.4349, 0.4975], ["O", 0.5162, 0.9612, 0.9155], ["O", 0.9824, 0.9697, 0.4962], ["O", 0.6502, 0.2679, 0.6001], ["Mg", 0.3561, 0.653, 0.9293], ["Mg", 0.8358, 0.4061, 0.524], ["O", 0.908, 0.4548, 0.851], ["Mg", 0.7825, 0.007, 0.5775], ["O", 0.6374, 0.7157, 0.8905], ["O", 0.5802, 0.0425, 0.765], ["Mg", 0.3013, 0.0603, 0.8551], ["Mg", 0.9283, 0.6015, 0.7275], ["Mg", 0.8673, 0.7391, 0.787], ["O", 0.8119, 0.199, 0.6565], ["O", 0.1895, 0.0881, 0.468], ["O", 0.6589, 0.0731, 0.462], ["Mg", 0.9524, 0.9261, 0.7857], ["O", 0.5283, 0.151, 0.9623], ["O", 0.8517, 0.2882, 0.5623], ["O", 0.1408, 0.6008, 0.4743], ["O", 0.1244, 0.1599, 0.8908], ["Mg", 0.7873, 0.517, 0.8211]]}, "structure_after_r2scan": {"lattice_angstrom": [[12.697, 0.0, 0.0], [0.0, 12.697, 0.0], [0.0, 0.0, 35.483]], "sites_fractional": [["Ga", 0.047, 0.0256, 0.454], ["In", 0.261, 0.2342, 0.4409], ["Ga", 0.0233, 0.5111, 0.4564], ["In", 0.2265, 0.7205, 0.4466], ["Ga", 0.5221, 0.0255, 0.4406], ["In", 0.7215, 0.2339, 0.4505], ["Ga", 0.5279, 0.5487, 0.4444], ["In", 0.74, 0.738, 0.442], ["Sb", 0.1182, 0.3739, 0.4069], ["Sb", 0.3953, 0.1264, 0.3937], ["Sb", 0.1135, 0.8734, 0.4055], ["Sb", 0.3838, 0.6332, 0.4], ["Sb", 0.6097, 0.3775, 0.4049], ["Sb", 0.8943, 0.1332, 0.4097], ["Sb", 0.6124, 0.8715, 0.4003], ["Sb", 0.8965, 0.6205, 0.4066], ["Ga", 0.0027, 0.2543, 0.3592], ["In", 0.2484, 0.9943, 0.3579], ["Ga", 0.998, 0.7487, 0.3584], ["In", 0.249, 0.4957, 0.359], ["Ga", 0.5075, 0.2604, 0.3547], ["In", 0.7577, 0.005, 0.361], ["Ga", 0.4992, 0.753, 0.355], ["In", 0.7524, 0.4985, 0.3608], ["Sb", 0.1164, 0.125, 0.3131], ["Sb", 0.3836, 0.375, 0.3131], ["Sb", 0.1164, 0.625, 0.3131], ["Sb", 0.3836, 0.875, 0.3131], ["Sb", 0.6164, 0.125, 0.3131], ["Sb", 0.8836, 0.375, 0.3131], ["Sb", 0.6164, 0.625, 0.3131], ["Sb", 0.8836, 0.875, 0.3131], ["Ga", 0.0, 0.0, 0.2684], ["In", 0.25, 0.25, 0.2684], ["Ga", 0.0, 0.5, 0.2684], ["In", 0.25, 0.75, 0.2684], ["Ga", 0.5, 0.0, 0.2684], ["In", 0.75, 0.25, 0.2684], ["Ga", 0.5, 0.5, 0.2684], ["In", 0.75, 0.75, 0.2684], ["Sb", 0.1164, 0.375, 0.2237], ["Sb", 0.3836, 0.125, 0.2237], ["Sb", 0.1164, 0.875, 0.2237], ["Sb", 0.3836, 0.625, 0.2237], ["Sb", 0.6164, 0.375, 0.2237], ["Sb", 0.8836, 0.125, 0.2237], ["Sb", 0.6164, 0.875, 0.2237], ["Sb", 0.8836, 0.625, 0.2237], ["Ga", 0.0, 0.25, 0.1789], ["In", 0.25, 0.0, 0.1789], ["Ga", 0.0, 0.75, 0.1789], ["In", 0.25, 0.5, 0.1789], ["Ga", 0.5, 0.25, 0.1789], ["In", 0.75, 0.0, 0.1789], ["Ga", 0.5, 0.75, 0.1789], ["In", 0.75, 0.5, 0.1789], ["Sb", 0.1164, 0.125, 0.1342], ["Sb", 0.3836, 0.375, 0.1342], ["Sb", 0.1164, 0.625, 0.1342], ["Sb", 0.3836, 0.875, 0.1342], ["Sb", 0.6164, 0.125, 0.1342], ["Sb", 0.8836, 0.375, 0.1342], ["Sb", 0.6164, 0.625, 0.1342], ["Sb", 0.8836, 0.875, 0.1342], ["Ga", 0.0002, 0.9996, 0.0913], ["In", 0.2412, 0.257, 0.0899], ["Ga", 0.9903, 0.5083, 0.0857], ["In", 0.2438, 0.7551, 0.0885], ["Ga", 0.4972, 0.0004, 0.0909], ["In", 0.7527, 0.2524, 0.088], ["Ga", 0.5047, 0.4948, 0.0906], ["In", 0.7453, 0.7507, 0.0858], ["Sb", 0.1074, 0.3709, 0.0406], ["Sb", 0.375, 0.1235, 0.0494], ["Sb", 0.1057, 0.8804, 0.0431], ["Sb", 0.382, 0.6165, 0.0495], ["Sb", 0.6071, 0.3649, 0.0418], ["Sb", 0.8973, 0.1291, 0.0465], ["Sb", 0.6056, 0.884, 0.0432], ["Sb", 0.8613, 0.6126, 0.037], ["Ga", 0.0326, 0.2159, 0.9943], ["In", 0.228, 0.0284, 0.0026], ["Ga", 0.9465, 0.7903, 0.0047], ["In", 0.2865, 0.4555, 0.0076], ["Ga", 0.4753, 0.2404, 0.9997], ["In", 0.7558, 0.0084, 0.0051], ["Ga", 0.5102, 0.7248, 0.0064], ["In", 0.6763, 0.4958, 0.9829], ["Mg", 0.5822, 0.6768, 0.939], ["O", 0.9262, 0.6346, 0.6153], ["Mg", 0.7767, 0.6177, 0.5859], ["Mg", 0.5254, 0.5208, 0.7784], ["O", 0.3048, 0.7996, 0.4919], ["Mg", 0.8243, 0.3164, 0.6893], ["Mg", 0.7592, 0.3056, 0.7637], ["Mg", 0.198, 0.4856, 0.7939], ["O", 0.3615, 0.1875, 0.7529], ["O", 0.1734, 0.959, 0.8706], ["Mg", 0.0539, 0.9635, 0.5527], ["Mg", 0.5404, 0.8571, 0.8731], ["Mg", 0.6081, 0.3684, 0.9092], ["O", 0.7763, 0.5742, 0.6946], ["O", 0.8559, 0.7491, 0.727], ["Mg", 0.9731, 0.9695, 0.6288], ["O", 0.6498, 0.9276, 0.547], ["Mg", 0.4651, 0.1131, 0.7975], ["Mg", 0.4775, 0.1251, 0.7234], ["Mg", 0.8583, 0.9342, 0.9352], ["O", 0.5507, 0.1594, 0.5379], ["O", 0.6111, 0.6395, 0.7516], ["O", 0.3907, 0.3468, 0.9805], ["O", 0.7391, 0.3846, 0.9411], ["Mg", 0.1802, 0.5574, 0.5229], ["O", 0.9746, 0.9467, 0.7324], ["O", 0.4205, 0.0341, 0.6085], ["O", 0.7166, 0.3246, 0.4966], ["Mg", 0.4154, 0.6878, 0.5154], ["Mg", 0.3644, 0.4982, 0.7225], ["O", 0.495, 0.2507, 0.8205], ["O", 0.7538, 0.0651, 0.9484], ["O", 0.937, 0.2328, 0.958], ["Mg", 0.8118, 0.0051, 0.4833], ["O", 0.8904, 0.2827, 0.7371], ["O", 0.1896, 0.1421, 0.8203], ["O", 0.2749, 0.8526, 0.5869], ["Mg", 0.4988, 0.7282, 0.7252], ["Mg", 0.1043, 0.7174, 0.9243], ["Mg", 0.89, 0.5391, 0.6548], ["O", 0.2136, 0.3596, 0.8905], ["Mg", 0.0738, 0.3719, 0.5306], ["Mg", 0.1813, 0.877, 0.6331], ["Mg", 0.9161, 0.8273, 0.5159], ["O", 0.2895, 0.6434, 0.5479], ["Mg", 0.521, 0.3719, 0.6054], ["O", 0.6089, 0.8161, 0.6999], ["Mg", 0.4056, 0.0711, 0.9354], ["O", 0.6195, 0.2141, 0.8944], ["Mg", 0.3556, 0.5203, 0.5771], ["O", 0.2437, 0.7695, 0.924], ["Mg", 0.5557, 0.7087, 0.5953], ["O", 0.2506, 0.1994, 0.6642], ["Mg", 0.128, 0.1296, 0.6424], ["Mg", 0.7207, 0.5089, 0.742], ["O", 0.8608, 0.5419, 0.7721], ["O", 0.1939, 0.9645, 0.7391], ["O", 0.6434, 0.6188, 0.4645], ["Mg", 0.9159, 0.1623, 0.5469], ["Mg", 0.6904, 0.2433, 0.5431], ["O", 0.3174, 0.5573, 0.7699], ["Mg", 0.3242, 0.9131, 0.7172], ["O", 0.9558, 0.9882, 0.8345], ["Mg", 0.0717, 0.0555, 0.718], ["O", 0.7726, 0.0987, 0.5261], ["Mg", 0.175, 0.1368, 0.5207], ["O", 0.0507, 0.8017, 0.544], ["O", 0.4389, 0.0214, 0.4843], ["O", 0.0201, 0.3096, 0.8146], ["Mg", 0.3926, 0.3164, 0.7835], ["Mg", 0.6458, 0.9582, 0.8007], ["O", 0.131, 0.1827, 0.7404], ["O", 0.634, 0.6574, 0.9898], ["Mg", 0.0305, 0.2872, 0.7591], ["Mg", 0.9125, 0.8586, 0.6932], ["O", 0.652, 0.6149, 0.6237], ["Mg", 0.2293, 0.8161, 0.8693], ["O", 0.786, 0.8868, 0.7948], ["O", 0.4497, 0.7404, 0.9574], ["O", 0.1745, 0.6991, 0.7244], ["Mg", 0.9984, 0.8873, 0.8765], ["Mg", 0.3009, 0.7112, 0.5998], ["O", 0.0852, 0.5583, 0.8257], ["Mg", 0.3003, 0.3449, 0.6479], ["Mg", 0.9898, 0.5718, 0.871], ["Mg", 0.134, 0.5158, 0.7137], ["O", 0.3611, 0.0123, 0.8102], ["Mg", 0.6124, 0.0748, 0.9246], ["Mg", 0.7924, 0.233, 0.9383], ["Mg", 0.8408, 0.0715, 0.6787], ["O", 0.679, 0.019, 0.851], ["Mg", 0.5493, 0.3489, 0.7014], ["Mg", 0.8907, 0.2976, 0.8422], ["Mg", 0.0954, 0.8358, 0.7419], ["Mg", 0.2386, 0.0906, 0.7725], ["Mg", 0.3985, 0.8653, 0.8063], ["O", 0.6463, 0.0523, 0.6113], ["O", 0.696, 0.3701, 0.7151], ["Mg", 0.7992, 0.4611, 0.8958], ["Mg", 0.9708, 0.146, 0.9139], ["Mg", 0.6783, 0.9152, 0.653], ["O", 0.3272, 0.5647, 0.8835], ["Mg", 0.4199, 0.1635, 0.5113], ["O", 0.3038, 0.1614, 0.5487], ["O", 0.068, 0.5399, 0.5596], ["Mg", 0.2441, 0.2569, 0.7168], ["O", 0.2563, 0.4121, 0.6968], ["O", 0.6865, 0.0334, 0.691], ["Mg", 0.7857, 0.2976, 0.6115], ["O", 0.4375, 0.0014, 0.6934], ["O", 0.1498, 0.1506, 0.9707], ["O", 0.4396, 0.4079, 0.5577], ["O", 0.7384, 0.52, 0.5457], ["Mg", 0.2189, 0.2291, 0.9174], ["Mg", 0.2821, 0.0154, 0.5778], ["Mg", 0.5846, 0.9562, 0.7192], ["O", 0.832, 0.7333, 0.55], ["Mg", 0.9786, 0.6706, 0.5649], ["O", 0.8422, 0.8523, 0.8886], ["O", 0.9989, 0.7391, 0.9613], ["Mg", 0.9391, 0.606, 0.9491], ["O", 0.6632, 0.4428, 0.7877], ["Mg", 0.5493, 0.9553, 0.5868], ["Mg", 0.2085, 0.8132, 0.5383], ["Mg", 0.3358, 0.4184, 0.8626], ["O", 0.563, 0.7041, 0.5391], ["O", 0.754, 0.2578, 0.8163], ["O", 0.0125, 0.569, 0.6856], ["Mg", 0.2945, 0.9601, 0.4857], ["O", 0.2912, 0.5231, 0.9547], ["O", 0.1398, 0.0124, 0.6076], ["O", 0.8467, 0.8818, 0.9868], ["O", 0.3754, 0.2773, 0.4786], ["Mg", 0.1464, 0.0178, 0.9214], ["O", 0.0054, 0.786, 0.7862], ["Mg", 0.7143, 0.7112, 0.7112], ["Mg", 0.7259, 0.1611, 0.8583], ["O", 0.2549, 0.7475, 0.8165], ["O", 0.0881, 0.4398, 0.7569], ["Mg", 0.6142, 0.7078, 0.8079], ["Mg", 0.8093, 0.9422, 0.8465], ["O", 0.07, 0.7517, 0.8716], ["O", 0.0416, 0.8414, 0.6565], ["Mg", 0.418, 0.4431, 0.9376], ["Mg", 0.9836, 0.466, 0.7992], ["O", 0.4091, 0.6287, 0.6948], ["Mg", 0.427, 0.9109, 0.6466], ["Mg", 0.2837, 0.7022, 0.7641], ["O", 0.3005, 0.8435, 0.6669], ["Mg", 0.5684, 0.5642, 0.8742], ["O", 0.4077, 0.2643, 0.6148], ["O", 0.4677, 0.4052, 0.7453], ["O", 0.5518, 0.8447, 0.8164], ["O", 0.063, 0.5639, 0.9198], ["O", 0.8453, 0.602, 0.9072], ["Mg", 0.6885, 0.4902, 0.6577], ["O", 0.8172, 0.4146, 0.6439], ["O", 0.2853, 0.9844, 0.9496], ["O", 0.8353, 0.9281, 0.6521], ["Mg", 0.0994, 0.7103, 0.8196], ["O", 0.6692, 0.4494, 0.8657], ["Mg", 0.0783, 0.0709, 0.8456], ["Mg", 0.3134, 0.3091, 0.5696], ["Mg", 0.1938, 0.4956, 0.9121], ["Mg", 0.6508, 0.1489, 0.6566], ["Mg", 0.7723, 0.7173, 0.8799], ["Mg", 0.6261, 0.3415, 0.8266], ["O", 0.5575, 0.5199, 0.9336], ["O", 0.4254, 0.6291, 0.6077], ["Mg", 0.3811, 0.411, 0.5052], ["Mg", 0.3945, 0.1424, 0.6512], ["O", 0.0042, 0.0826, 0.6682], ["O", 0.5051, 0.6014, 0.8257], ["Mg", 0.6162, 0.5647, 0.5182], ["O", 0.1977, 0.9767, 0.5292], ["O", 0.9942, 0.9905, 0.9209], ["Mg", 0.1402, 0.5273, 0.6067], ["Mg", 0.3704, 0.6643, 0.844], ["O", 0.9238, 0.0183, 0.5772], ["O", 0.8525, 0.2103, 0.8864], ["O", 0.4604, 0.5429, 0.4915], ["O", 0.538, 0.4419, 0.6564], ["Mg", 0.5229, 0.1658, 0.5911], ["O", 0.4585, 0.3729, 0.8912], ["Mg", 0.1583, 0.2833, 0.8402], ["O", 0.5181, 0.2082, 0.6809], ["O", 0.0567, 0.218, 0.5358], ["O", 0.3447, 0.1518, 0.8942], ["O", 0.2785, 0.3691, 0.8153], ["Mg", 0.3751, 0.8606, 0.9278], ["Mg", 0.2716, 0.6988, 0.6808], ["Mg", 0.6959, 0.7919, 0.5295], ["O", 0.758, 0.6731, 0.826], ["Mg", 0.4972, 0.5869, 0.6521], ["O", 0.1867, 0.6565, 0.6335], ["Mg", 0.4698, 0.2278, 0.8758], ["O", 0.2307, 0.4104, 0.5246], ["O", 0.2526, 0.4269, 0.6056], ["O", 0.5502, 0.8437, 0.6224], ["Mg", 0.62, 0.046, 0.5141], ["O", 0.7841, 0.848, 0.4848], ["Mg", 0.0402, 0.6909, 0.6506], ["O", 0.3907, 0.808, 0.8704], ["O", 0.3912, 0.8095, 0.752], ["O", 0.9676, 0.437, 0.4953], ["O", 0.5022, 0.9624, 0.9153], ["O", 0.9684, 0.9784, 0.4954], ["O", 0.6361, 0.2753, 0.5977], ["Mg", 0.3369, 0.6542, 0.9315], ["Mg", 0.8256, 0.4105, 0.5231], ["O", 0.8891, 0.4568, 0.8498], ["Mg", 0.7653, 0.0136, 0.5755], ["O", 0.6165, 0.7157, 0.889], ["O", 0.5618, 0.0456, 0.7634], ["Mg", 0.2836, 0.0612, 0.8534], ["Mg", 0.9129, 0.6058, 0.7261], ["Mg", 0.8487, 0.7397, 0.7856], ["O", 0.7951, 0.2012, 0.6552], ["O", 0.1786, 0.0931, 0.4654], ["O", 0.6532, 0.0739, 0.4603], ["Mg", 0.9324, 0.9288, 0.7839], ["O", 0.5133, 0.1513, 0.9621], ["O", 0.8406, 0.2904, 0.5609], ["O", 0.1319, 0.6037, 0.4725], ["O", 0.1067, 0.1591, 0.8909], ["Mg", 0.7697, 0.5197, 0.8195]]}, "definitions": "The barrier for holes is the channel's valence edge less the insulator's, and that for electrons is the insulator's conduction edge less the channel's. By our own rule, the glass's valence edge passes over one filled level for every 20 anions, which in oxides usually puts it 0.2 to 0.7 eV under the highest, and with nitrogen can put it further. Its conduction edge passes over up to as many empty levels that are spread over fewer than ten atoms.", "notes_on_the_results": {"caveats": ["The channel has next to no gap in this calculation, and any that the real one has would lower the barrier for electrons."]}, "run_times": ["r²SCAN and HSE06 on the channel's crystal in our DFT code (8 atoms): 296 s on 16 vCPUs (Intel Xeon).", "melt, quench and vibrations of the glass with PET-MAD, 6 runs (132 atoms): 2,167 to 2,276 s each on 4 vCPUs (AMD EPYC).", "r²SCAN relaxation of the glass in our DFT code, 6 runs (132 atoms): 111 to 925 s each on 16 vCPUs (AMD EPYC, Intel Xeon).", "levels of the glass in our DFT code, once with HSE06 and twice with dielectric-dependent PBE0, 6 runs (132 atoms): 323 to 548 s each on 16 vCPUs (AMD EPYC).", "melt and quench of the insulator on the channel with PET-MAD, 10 runs (314 atoms): 749 to 1,890 s each on 16 vCPUs (AMD EPYC, Intel Xeon).", "r²SCAN relaxation of the stack in our DFT code, 10 runs (314 atoms): 381 to 1,408 s each on 16 vCPUs (AMD EPYC, Intel Xeon)."]}